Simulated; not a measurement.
{"formula": "K2Ac2US6", "space_group": "C2/m", "property": "relaxed structure and formation energy", "method": {"name": "r²SCAN+rVV10", "program": "dft", "known_error": "On compounds of Pa to Cm in our tests, with or without rVV10, it missed over 50 measured formation enthalpies by 0.07 to 0.08 eV per atom and 147 volumes by 2.2% on average."}, "notes": ["A learned potential took the relaxation's first steps, and DFT finished it. No distortion of lower symmetry was looked for, except any that an order of spins or orbitals brings, so the crystal may be unstable against one.", "The values with spin–orbit coupling rest on a further run, with no atom moved and the spins started along c. All the others leave it out. With Pa to Cm we haven't tested the coupling's effect on the formation energy against measurement, and it can differ much between functionals and between programs.", "The hull is built from a list of measured and predicted phases of these elements, in the same method. Most of those were relaxed by a learned potential and then loosely by DFT, which in a few left the potential's cell as it was.", "In our tests the cohesive energies of Th to Cm missed by up to 1 eV per atom.", "A label such as S1 counts that element's sites, in the structure's order.", "The formation energy is relative to bcc K, fcc Ac, α-U and orthorhombic S₈.", "Our list of phases has no other structure of this formula, so none was compared.", "A partly filled 5f shell has several states in r²SCAN, and a calculation can end in one that is up to 0.1 eV per atom above the lowest, with another gap and another ranking of the magnetic orders.", "The moments on uranium are the spins alone, without the orbital moment, which opposes the spin and is usually as large or larger. The real moments on uranium, and their order, may be quite different, or they may vanish.", "Actinium and uranium have no stable isotopes, so this crystal is radioactive.", "r²SCAN+rVV10 can choose the wrong magnetic order, or give one to a crystal that really has none."], "caution": "Some of these results are doubtful; see the notes after them.", "structure": {"cell": {"a": 7.508, "b": 12.771, "c": 7.707, "beta": 108.58}, "sites": [["K", "4g", 0, 0.1699, 0], ["Ac", "4h", 0, 0.3347, 0.5], ["U", "2c", 0, 0, 0.5], ["S", "4i", 0.2319, 0, 0.2945], ["S", "8j", 0.2225, 0.1573, 0.7063]], "relaxed_in": "r²SCAN+rVV10", "before_relaxation": {"source": "a calculated one from the Alexandria database", "space_group": "C2/m", "cell": {"a": 7.531, "b": 12.851, "c": 7.865, "beta": 108.01}, "sites": [["K", "4g", 0, 0.167, 0], ["Ac", "4h", 0, 0.3349, 0.5], ["U", "2c", 0, 0, 0.5], ["S", "4i", 0.2356, 0, 0.3], ["S", "8j", 0.2176, 0.157, 0.6991]]}}, "values": {"formation_energy_eV_per_atom": -2.038, "energy_above_hull_meV_per_atom": 92, "cohesive_energy_eV_per_atom": 5.13, "band_gap_eV": 0.82, "gap_is_direct": false, "least_direct_gap_eV": 0.85, "density_g_per_cm3": 4.56, "volume_Å3_per_atom": 31.84, "magnetic_order": "ferromagnetic", "kind_of_order_is_decided_in_this_method": false, "net_moment_μB_per_formula_unit": 2.0, "formation_energy_with_spin_orbit_eV_per_atom": -2.04, "band_gap_with_spin_orbit_eV": 0.75, "dimensions_of_bonding": 3, "is_polar": false, "nearest_neighbours_Å": {"U–S": 2.7, "Ac–S": 2.96, "K–S": 3.22}, "neighbours": {"K": "6 S (4 at 3.22 and 2 at 3.37 Å) [KS₆ octahedron, angles 76 to 100°]", "Ac": "6 S (2 at 2.96 and 4 at 3.00 Å) [AcS₆ octahedron, angles 78 to 99°]", "U": "6 S (2 at 2.70 and 4 at 2.77 Å) [US₆ octahedron, angles 87 to 93°]", "S1": "1 U at 2.70 Å, 2 Ac at 3.00 Å and 2 K at 3.22 Å", "S2": "1 U at 2.77 Å, 2 Ac at 2.96 and 3.00 Å and 2 K at 3.22 and 3.37 Å"}, "lowest_mixture_of_other_formulas": [{"formula": "K2US3", "space_group": "C2/m", "share_of_atoms": 0.455, "formation_energy_eV_per_atom": -1.746, "structure_is_by_analogy": true}, {"formula": "KAc5S8", "space_group": "I-4", "share_of_atoms": 0.424, "formation_energy_eV_per_atom": -2.478, "structure_is_from": "OQMD"}, {"formula": "Ac2US5", "space_group": "Pnma", "share_of_atoms": 0.121, "formation_energy_eV_per_atom": -2.349, "structure_is_by_analogy": true}], "energy_above_that_mixture_meV_per_atom": 92}, "notes_on_the_results": {"notes": ["Through its 6 S, Ac shares edges with 3 Ac and 3 U. Through its 6 S, U shares edges with 6 Ac. That count leaves out K.", "The magnetic order is undecided, since the lowest states are too close to rank with confidence. The spins lie 7.4 Å or more apart and hardly couple, so they would be paramagnetic at all but the lowest temperatures.", "The band gap is indirect, from a point near k = (0.7, 0, −0.28) to the zone-boundary point k = (0, 1, 0). Both edges of the gap belong to the majority spin. The least direct gap within one spin lies at the zone-boundary point k = (0, 1, 0.5). r²SCAN puts the filled 5f levels of uranium too high and the empty ones too low, so the real gap may be much wider than r²SCAN's. Here k is in the reciprocal axes of the conventional cell."]}, "run_times": {"relaxation_and_ground_state": ["The learned potential PET-OMat, first guess at the structure, which DFT may not use (11 atoms): 12 s on 4 vCPUs (AMD EPYC).", "r²SCAN+rVV10 single point, 7 runs (11 atoms): from 21 s (32 k-points, light settings) to 99 s (3×3×3 k-mesh, spin-polarised) on 4 vCPUs (Intel Xeon), summing to 8.2 min.", "r²SCAN+rVV10 single point, 9 runs (spin-polarised): from 29 s (22 atoms, 16 k-points, light settings) to 2.6 min (22 atoms, 60 k-points) on 16 vCPUs (Intel Xeon), summing to 9.0 min.", "r²SCAN+rVV10 relaxation (11 atoms, 63 k-points, spin-polarised, 8 steps): 5.5 min on 16 vCPUs (Intel Xeon).", "r²SCAN+rVV10 single point with band energies, 3 runs (11 atoms, spin-polarised): from 55 s (32 k-points, bands at 14 k-points) to 85 s (120 k-points, bands at 61 k-points) on 16 vCPUs (Intel Xeon), summing to 3.7 min.", "r²SCAN+rVV10+SOC single point with band energies (11 atoms, 32 k-points, bands at 14 k-points): 4.0 min on 16 vCPUs (Intel Xeon).", "Together these used 6.5 vCPU-hours."]}}